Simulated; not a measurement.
{"formula": "Co2ZrAl", "space_group": "Fm-3m", "property": "Raman spectrum", "method": {"name": "harmonic modes at Γ, from force constants by displacements in r²SCAN", "program": "The DFT code, with our own scripts for the modes and their symmetries", "known_error": "In our tests on 8 metals, half of 23 measured Raman lines were met within 2.1%, but three were 13 to 15% off."}, "notes": ["The lines' areas aren't calculated.", "The magnetic order has less symmetry than the atoms, and the modes are averaged over its domains, so any splitting that it causes is left out.", "Scattering by magnons is left out.", "The k-points can move a metal's low modes far: in our tests a denser mesh raised one by half in one metal, and made a large imaginary one real in another.", "The remaining notes are on the crystal's structure and ground state.", "r²SCAN can give a metal moments that are too large, or that the real one lacks, and can choose the wrong order."], "caution": "Some of these results are doubtful; see the notes after them.", "values": {"lines_allowed_by_symmetry": 1, "strongest_line_cm-1": 209, "strongest_line_percent_of_area": null, "strongest_line_efficiency_1e-9_per_cm_per_sr": null, "total_efficiency_1e-9_per_cm_per_sr": null, "lines": [{"frequency_cm-1": 209, "symmetry": "T2g", "kinetic_energy_and_motion": "Co 100%"}], "optical_modes_by_where_symmetry_allows_them": {"Raman": "T2g", "infrared": "2T1u"}}, "structure": {"cell": {"a": 6.08}, "sites": [["Co", "8c", 0.25, 0.25, 0.25], ["Zr", "4a", 0, 0, 0], ["Al", "4b", 0.5, 0.5, 0.5]], "relaxed_in": "r²SCAN", "starting_structure": "a calculated one from the Materials Project"}, "ground_state": {"method": "r²SCAN", "program": "dft", "energy_above_hull_meV_per_atom": 0, "magnetic_order": "antiferromagnetic"}, "notes_on_the_results": {"notes": ["In r²SCAN the crystal has no gap, so any laser would be in resonance.", "A separate calculation of its harmonic spectrum, by frozen waves, found no imaginary mode at its own wavevectors.", "The remaining notes are on the crystal's structure and ground state.", "In its magnetic order, a distortion strains the crystal by up to 2.1%, which is averaged out in the structure that is given."]}, "run_times": {"this_property": ["r²SCAN finite-difference Γ-point phonons with their ground state (8 atoms, 768 k-points, spin-polarised): 4.4 min on 16 vCPUs (AMD EPYC)."]}}